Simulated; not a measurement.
{"material": "amorphous Ga₂Zr₂O₇ on GaN", "family": "amorphous insulators on GaN and silicon carbide", "design": {"channel": "GaN", "host": "Zr", "guest": "Ga", "share": 0.5, "nitrogen": 0}, "what": "one periodic stack of amorphous Ga₂Zr₂O₇ and GaN(0001), with two interfaces", "formula": "Ga140Zr20H18N120O79", "method": "Quenched from the melt with the learned potential PET-MAD, and partly relaxed in r²SCAN with the channel's inner planes held. The barriers use this stack's line-up, HSE06 edges for the channel, and dielectric-dependent PBE0 edges for the vibrating glass. The channel is two mirrored halves, whose backs are capped with hydrogen and face each other across a gap.", "check_against_measurements": {"summary": "Barriers for holes were compared with 18 photoemission values from three groups, mostly of simple oxides on GaN. A change of insulator within one group's values was 0.63 eV off, against 1.03 eV for predicting no change, but among the metal oxides alone it was hardly better than predicting no change. Barriers for electrons failed the same check (1.6 eV off, no better than no change), and oxynitrides, the interface's own dipole and the other properties are unchecked.", "properties": {"barrier for holes": {"bar": "missed, with an error in a change of 0.63 eV, where 0.5 was allowed and predicting no change gives 1.03", "least_change_taken_as_resolved": "0.65 eV"}}, "failed": {"barrier for electrons": "an error in a change of 1.63 eV, against a bar of 0.50 and 1.60 for predicting no change"}}, "known_limit": "Against 12 measured cases on GaN and SiC, ten of this method's conduction edges were within about 0.8 eV, as often high as low. MgO's was about 3 eV too low, and that of an oxide of Al and Ti 1.5 eV too high. So a change in the barrier for electrons between insulators was no better than predicting none.", "caveats": ["By our own rule, a cell is partly crystallised if its cations' strongest Bragg peak is over half a perfect crystal's. Glassy ones have 0.15 to 0.4 of it, and some lie between.", "The hybrid's gaps of these glasses can miss those of real films by about 2 eV either way. Silica's is 9.9 eV against a measured 8.9 (Afanas'ev and Stesmans, 2000), and MgO's barriers on GaN are 2.3 eV for holes and 0.1 for electrons, against a measured 1.2 and 2.8 (Supardan and colleagues, 2019)."], "against_photoemission": "This very pair wasn't compared. In the check's Ga₂O₃ on GaN, the insulator's conduction edge over the channel's valence edge is 0.38 eV below one group's measured value, and the barrier for holes is within 0.1 eV of one group's measured value. In the check's ZrO₂ on GaN, the insulator's conduction edge over the channel's valence edge is 0.32 eV below one group's measured value, and the barrier for holes is 0.75 eV above one group's measured value. This design may miss by another amount.", "quench_ps": 13.8, "partly_crystallised": false, "strongest_bragg_peak_of_the_cations": 0.387, "barriers_ev": {"electrons": 1.261, "holes": 1.233}, "r2scan_gap_at_one_k_point_ev": 2.021, "largest_force_left_ev_angstrom": 0.057, "structure_from_learned_potential": {"lattice_angstrom": [[9.567, 5.524, 0.0], [-9.567, 5.524, 0.0], [0.0, 0.0, 46.119]], "sites_fractional": [["Ga", 0.9976, 0.499, 0.6075], ["Ga", 0.1683, 0.834, 0.6099], ["Ga", 0.9974, 0.998, 0.6079], ["Ga", 0.1657, 0.3297, 0.6066], ["Ga", 0.333, 0.6668, 0.6111], ["Ga", 0.3354, 0.1662, 0.609], ["Ga", 0.4981, 0.4968, 0.6092], ["Ga", 0.6668, 0.8301, 0.6082], ["Ga", 0.5019, 0.0029, 0.6091], ["Ga", 0.6672, 0.3312, 0.607], ["Ga", 0.8314, 0.6654, 0.6097], ["Ga", 0.8332, 0.1642, 0.607], ["N", 0.1667, 0.6667, 0.5951], ["N", 0.3347, 0.0007, 0.5946], ["N", 0.1674, 0.1632, 0.5944], ["N", 0.3331, 0.5, 0.5948], ["N", 0.4993, 0.8331, 0.5962], ["N", 0.4996, 0.3316, 0.5946], ["N", 0.6648, 0.6631, 0.5945], ["N", 0.8319, 0.9966, 0.5935], ["N", 0.6669, 0.1651, 0.5935], ["N", 0.8328, 0.5006, 0.5941], ["N", 0.9993, 0.8314, 0.5956], ["N", 0.9992, 0.3324, 0.5939], ["Ga", 0.1673, 0.6671, 0.5528], ["Ga", 0.3336, 0.0002, 0.5525], ["Ga", 0.167, 0.166, 0.5521], ["Ga", 0.3339, 0.5009, 0.5526], ["Ga", 0.4995, 0.8331, 0.553], ["Ga", 0.4996, 0.3331, 0.5523], ["Ga", 0.6666, 0.6659, 0.5524], ["Ga", 0.8331, 0.9994, 0.5517], ["Ga", 0.6663, 0.1661, 0.5518], ["Ga", 0.8335, 0.5005, 0.552], ["Ga", 0.0, 0.8327, 0.5528], ["Ga", 0.9998, 0.3333, 0.5518], ["N", 0.0, 0.5, 0.5382], ["N", 0.1667, 0.8333, 0.5382], ["N", 0.0, 0.0, 0.5382], ["N", 0.1667, 0.3333, 0.5382], ["N", 0.3333, 0.6667, 0.5382], ["N", 0.3333, 0.1667, 0.5382], ["N", 0.5, 0.5, 0.5382], ["N", 0.6667, 0.8333, 0.5382], ["N", 0.5, 0.0, 0.5382], ["N", 0.6667, 0.3333, 0.5382], ["N", 0.8333, 0.6667, 0.5382], ["N", 0.8333, 0.1667, 0.5382], ["Ga", 0.0, 0.5, 0.4957], ["Ga", 0.1667, 0.8333, 0.4957], ["Ga", 0.0, 0.0, 0.4957], ["Ga", 0.1667, 0.3333, 0.4957], ["Ga", 0.3333, 0.6667, 0.4957], ["Ga", 0.3333, 0.1667, 0.4957], ["Ga", 0.5, 0.5, 0.4957], ["Ga", 0.6667, 0.8333, 0.4957], ["Ga", 0.5, 0.0, 0.4957], ["Ga", 0.6667, 0.3333, 0.4957], ["Ga", 0.8333, 0.6667, 0.4957], ["Ga", 0.8333, 0.1667, 0.4957], ["N", 0.1667, 0.6667, 0.4819], ["N", 0.3333, 1.0, 0.4819], ["N", 0.1667, 0.1667, 0.4819], ["N", 0.3333, 0.5, 0.4819], ["N", 0.5, 0.8333, 0.4819], ["N", 0.5, 0.3333, 0.4819], ["N", 0.6667, 0.6667, 0.4819], ["N", 0.8333, 1.0, 0.4819], ["N", 0.6667, 0.1667, 0.4819], ["N", 0.8333, 0.5, 0.4819], ["N", 0.0, 0.8333, 0.4819], ["N", 1.0, 0.3333, 0.4819], ["Ga", 0.1667, 0.6667, 0.4394], ["Ga", 0.3333, 1.0, 0.4394], ["Ga", 0.1667, 0.1667, 0.4394], ["Ga", 0.3333, 0.5, 0.4394], ["Ga", 0.5, 0.8333, 0.4394], ["Ga", 0.5, 0.3333, 0.4394], ["Ga", 0.6667, 0.6667, 0.4394], ["Ga", 0.8333, 1.0, 0.4394], ["Ga", 0.6667, 0.1667, 0.4394], ["Ga", 0.8333, 0.5, 0.4394], ["Ga", 0.0, 0.8333, 0.4394], ["Ga", 1.0, 0.3333, 0.4394], ["N", 0.0, 0.5, 0.4256], ["N", 0.1667, 0.8333, 0.4256], ["N", 0.0, 0.0, 0.4256], ["N", 0.1667, 0.3333, 0.4256], ["N", 0.3333, 0.6667, 0.4256], ["N", 0.3333, 0.1667, 0.4256], ["N", 0.5, 0.5, 0.4256], ["N", 0.6667, 0.8333, 0.4256], ["N", 0.5, 0.0, 0.4256], ["N", 0.6667, 0.3333, 0.4256], ["N", 0.8333, 0.6667, 0.4256], ["N", 0.8333, 0.1667, 0.4256], ["Ga", 0.0, 0.5, 0.3831], ["Ga", 0.1667, 0.8333, 0.3831], ["Ga", 0.0, 0.0, 0.3831], ["Ga", 0.1667, 0.3333, 0.3831], ["Ga", 0.3333, 0.6667, 0.3831], ["Ga", 0.3333, 0.1667, 0.3831], ["Ga", 0.5, 0.5, 0.3831], ["Ga", 0.6667, 0.8333, 0.3831], ["Ga", 0.5, 0.0, 0.3831], ["Ga", 0.6667, 0.3333, 0.3831], ["Ga", 0.8333, 0.6667, 0.3831], ["Ga", 0.8333, 0.1667, 0.3831], ["N", 0.1667, 0.6667, 0.3692], ["N", 0.3333, 1.0, 0.3692], ["N", 0.1667, 0.1667, 0.3692], ["N", 0.3333, 0.5, 0.3692], ["N", 0.5, 0.8333, 0.3692], ["N", 0.5, 0.3333, 0.3692], ["N", 0.6667, 0.6667, 0.3692], ["N", 0.8333, 1.0, 0.3692], ["N", 0.6667, 0.1667, 0.3692], ["N", 0.8333, 0.5, 0.3692], ["N", 0.0, 0.8333, 0.3692], ["N", 1.0, 0.3333, 0.3692], ["H", 0.3333, 1.0, 0.3471], ["H", 0.1667, 0.1667, 0.3471], ["H", 0.3333, 0.5, 0.3471], ["H", 0.5, 0.8333, 0.3471], ["H", 0.6667, 0.6667, 0.3471], ["H", 0.6667, 0.1667, 0.3471], ["H", 0.8333, 0.5, 0.3471], ["H", 0.0, 0.8333, 0.3471], ["H", 1.0, 0.3333, 0.3471], ["Ga", 0.9997, 0.5003, 0.0002], ["Ga", 0.1657, 0.8315, 0.0005], ["Ga", 1.0, 0.0007, 0.0015], ["Ga", 0.1644, 0.3328, 0.0007], ["Ga", 0.3338, 0.6676, 0.0019], ["Ga", 0.3348, 0.1724, 0.9991], ["Ga", 0.4978, 0.4953, 0.9992], ["Ga", 0.6633, 0.8307, 0.0008], ["Ga", 0.5007, 0.9989, 0.9987], ["Ga", 0.6669, 0.3328, 0.0004], ["Ga", 0.8331, 0.6643, 0.0011], ["Ga", 0.8297, 0.1662, 0.0004], ["N", 0.1662, 0.6666, 0.0145], ["N", 0.3331, 0.0022, 0.0123], ["N", 0.1671, 0.1682, 0.0144], ["N", 0.3332, 0.4984, 0.0135], ["N", 0.4994, 0.8329, 0.0148], ["N", 0.5006, 0.3331, 0.0139], ["N", 0.6645, 0.6632, 0.0136], ["N", 0.8308, 0.9987, 0.0135], ["N", 0.6646, 0.165, 0.0142], ["N", 0.8338, 0.4995, 0.0144], ["N", 0.9986, 0.8329, 0.0141], ["N", 0.9977, 0.3327, 0.0141], ["Ga", 0.1665, 0.6667, 0.0566], ["Ga", 0.3339, 0.0008, 0.0554], ["Ga", 0.1674, 0.1672, 0.0565], ["Ga", 0.3338, 0.4997, 0.0562], ["Ga", 0.5001, 0.8339, 0.0566], ["Ga", 0.5001, 0.3332, 0.0562], ["Ga", 0.6662, 0.6659, 0.0561], ["Ga", 0.8329, 1.0, 0.0562], ["Ga", 0.6662, 0.1662, 0.0562], ["Ga", 0.8335, 0.4997, 0.0565], ["Ga", 0.9999, 0.8332, 0.0565], ["Ga", 0.9997, 0.3333, 0.0563], ["N", 0.0, 0.5, 0.0702], ["N", 0.1667, 0.8333, 0.0702], ["N", 0.0, 0.0, 0.0702], ["N", 0.1667, 0.3333, 0.0702], ["N", 0.3333, 0.6667, 0.0702], ["N", 0.3333, 0.1667, 0.0702], ["N", 0.5, 0.5, 0.0702], ["N", 0.6667, 0.8333, 0.0702], ["N", 0.5, 0.0, 0.0702], ["N", 0.6667, 0.3333, 0.0702], ["N", 0.8333, 0.6667, 0.0702], ["N", 0.8333, 0.1667, 0.0702], ["Ga", 0.0, 0.5, 0.1126], ["Ga", 0.1667, 0.8333, 0.1126], ["Ga", 0.0, 0.0, 0.1126], ["Ga", 0.1667, 0.3333, 0.1126], ["Ga", 0.3333, 0.6667, 0.1126], ["Ga", 0.3333, 0.1667, 0.1126], ["Ga", 0.5, 0.5, 0.1126], ["Ga", 0.6667, 0.8333, 0.1126], ["Ga", 0.5, 0.0, 0.1126], ["Ga", 0.6667, 0.3333, 0.1126], ["Ga", 0.8333, 0.6667, 0.1126], ["Ga", 0.8333, 0.1667, 0.1126], ["N", 0.1667, 0.6667, 0.1265], ["N", 0.3333, 1.0, 0.1265], ["N", 0.1667, 0.1667, 0.1265], ["N", 0.3333, 0.5, 0.1265], ["N", 0.5, 0.8333, 0.1265], ["N", 0.5, 0.3333, 0.1265], ["N", 0.6667, 0.6667, 0.1265], ["N", 0.8333, 1.0, 0.1265], ["N", 0.6667, 0.1667, 0.1265], ["N", 0.8333, 0.5, 0.1265], ["N", 0.0, 0.8333, 0.1265], ["N", 1.0, 0.3333, 0.1265], ["Ga", 0.1667, 0.6667, 0.1689], ["Ga", 0.3333, 1.0, 0.1689], ["Ga", 0.1667, 0.1667, 0.1689], ["Ga", 0.3333, 0.5, 0.1689], ["Ga", 0.5, 0.8333, 0.1689], ["Ga", 0.5, 0.3333, 0.1689], ["Ga", 0.6667, 0.6667, 0.1689], ["Ga", 0.8333, 1.0, 0.1689], ["Ga", 0.6667, 0.1667, 0.1689], ["Ga", 0.8333, 0.5, 0.1689], ["Ga", 0.0, 0.8333, 0.1689], ["Ga", 1.0, 0.3333, 0.1689], ["N", 0.0, 0.5, 0.1828], ["N", 0.1667, 0.8333, 0.1828], ["N", 0.0, 0.0, 0.1828], ["N", 0.1667, 0.3333, 0.1828], ["N", 0.3333, 0.6667, 0.1828], ["N", 0.3333, 0.1667, 0.1828], ["N", 0.5, 0.5, 0.1828], ["N", 0.6667, 0.8333, 0.1828], ["N", 0.5, 0.0, 0.1828], ["N", 0.6667, 0.3333, 0.1828], ["N", 0.8333, 0.6667, 0.1828], ["N", 0.8333, 0.1667, 0.1828], ["Ga", 0.0, 0.5, 0.2253], ["Ga", 0.1667, 0.8333, 0.2253], ["Ga", 0.0, 0.0, 0.2253], ["Ga", 0.1667, 0.3333, 0.2253], ["Ga", 0.3333, 0.6667, 0.2253], ["Ga", 0.3333, 0.1667, 0.2253], ["Ga", 0.5, 0.5, 0.2253], ["Ga", 0.6667, 0.8333, 0.2253], ["Ga", 0.5, 0.0, 0.2253], ["Ga", 0.6667, 0.3333, 0.2253], ["Ga", 0.8333, 0.6667, 0.2253], ["Ga", 0.8333, 0.1667, 0.2253], ["N", 0.1667, 0.6667, 0.2391], ["N", 0.3333, 1.0, 0.2391], ["N", 0.1667, 0.1667, 0.2391], ["N", 0.3333, 0.5, 0.2391], ["N", 0.5, 0.8333, 0.2391], ["N", 0.5, 0.3333, 0.2391], ["N", 0.6667, 0.6667, 0.2391], ["N", 0.8333, 1.0, 0.2391], ["N", 0.6667, 0.1667, 0.2391], ["N", 0.8333, 0.5, 0.2391], ["N", 0.0, 0.8333, 0.2391], ["N", 1.0, 0.3333, 0.2391], ["H", 0.3333, 1.0, 0.2613], ["H", 0.1667, 0.1667, 0.2613], ["H", 0.3333, 0.5, 0.2613], ["H", 0.5, 0.8333, 0.2613], ["H", 0.6667, 0.6667, 0.2613], ["H", 0.6667, 0.1667, 0.2613], ["H", 0.8333, 0.5, 0.2613], ["H", 0.0, 0.8333, 0.2613], ["H", 1.0, 0.3333, 0.2613], ["O", 0.6776, 0.191, 0.7497], ["Zr", 0.9893, 0.8077, 0.7101], ["O", 0.5283, 0.0675, 0.8019], ["O", 0.4981, 0.5613, 0.8567], ["O", 0.2488, 0.0827, 0.8098], ["O", 0.358, 0.8619, 0.7011], ["O", 0.1997, 0.6321, 0.7438], ["O", 0.6835, 0.3243, 0.6468], ["O", 0.6549, 0.8776, 0.796], ["O", 0.4929, 0.2025, 0.6974], ["O", 0.4109, 0.5577, 0.7975], ["O", 0.4695, 0.3176, 0.8979], ["O", 0.7813, 0.31, 0.6973], ["Ga", 0.3772, 0.3424, 0.9301], ["O", 0.0059, 0.3414, 0.9131], ["Zr", 0.9829, 0.6601, 0.9318], ["O", 0.4166, 0.7249, 0.8341], ["O", 0.5085, 0.034, 0.6492], ["Ga", 0.2902, 0.5767, 0.7693], ["O", 0.6521, 0.6655, 0.7691], ["O", 0.1535, 0.3436, 0.9602], ["Zr", 0.7837, 0.2968, 0.9323], ["O", 0.7358, 0.8163, 0.8506], ["O", 0.6403, 0.7989, 0.9607], ["Zr", 0.824, 0.4873, 0.6737], ["Zr", 0.1949, 0.5191, 0.9351], ["Ga", 0.6433, 0.8195, 0.7545], ["O", 0.2831, 0.4164, 0.7507], ["O", 0.8191, 0.6454, 0.6497], ["O", 0.681, 0.6908, 0.9071], ["O", 0.6657, 0.4604, 0.7492], ["Ga", 0.5026, 0.6462, 0.8926], ["Ga", 0.0134, 0.5185, 0.7373], ["O", 0.9444, 0.7758, 0.7501], ["Ga", 0.1492, 0.3365, 0.7208], ["O", 0.9189, 0.0522, 0.8985], ["O", 0.9122, 0.6956, 0.8696], ["Zr", 0.6979, 0.0817, 0.7849], ["O", 0.1521, 0.4924, 0.8007], ["Ga", 0.1527, 0.4809, 0.6596], ["O", 0.0577, 0.336, 0.8564], ["Zr", 0.4455, 0.1884, 0.802], ["O", 0.7638, 0.0076, 0.7486], ["Ga", 0.5891, 0.2773, 0.7325], ["O", 0.4537, 0.7299, 0.7486], ["O", 0.062, 0.9968, 0.8588], ["Zr", 0.4782, 0.1325, 0.8848], ["Ga", 0.1828, 0.9571, 0.8381], ["O", 0.3227, 0.1921, 0.959], ["Zr", 0.3664, 0.6902, 0.7064], ["O", 0.6567, 0.172, 0.9021], ["Zr", 0.0971, 0.1876, 0.8724], ["O", 0.8426, 0.1765, 0.9595], ["O", 0.9212, 0.4819, 0.8368], ["Zr", 0.4809, 0.4479, 0.7661], ["O", 0.1823, 0.1969, 0.9131], ["O", 0.3114, 0.645, 0.6506], ["O", 0.8573, 0.2339, 0.8032], ["O", 0.1427, 0.8268, 0.9604], ["Ga", 0.8124, 0.616, 0.7689], ["O", 0.0109, 0.5158, 0.9601], ["O", 0.1271, 0.6268, 0.9105], ["O", 0.3373, 0.1793, 0.6503], ["Zr", 0.275, 0.5025, 0.8348], ["Ga", 0.6791, 0.1681, 0.6671], ["O", 0.4388, 0.242, 0.7593], ["Ga", 0.9329, 0.6552, 0.8323], ["O", 0.1964, 0.6016, 0.8609], ["O", 0.5168, 0.9849, 0.96], ["O", 0.5059, 0.4918, 0.649], ["O", 0.4715, 0.7825, 0.9055], ["O", 0.6514, 0.4922, 0.6911], ["Ga", 0.2968, 0.7837, 0.845], ["O", 0.8299, 0.8225, 0.696], ["O", 0.5085, 0.4887, 0.9581], ["Zr", 0.6204, 0.7069, 0.8166], ["O", 0.5104, 0.2455, 0.8473], ["Ga", 0.9582, 0.421, 0.801], ["O", 0.1968, 0.8651, 0.6486], ["O", 0.8087, 0.1346, 0.6462], ["O", 0.5363, 0.6855, 0.697], ["O", 0.3418, 0.9597, 0.8571], ["Zr", 0.0046, 0.4707, 0.8766], ["Ga", 0.6466, 0.6493, 0.6715], ["Zr", 0.179, 0.0011, 0.9372], ["O", 0.3353, 0.6723, 0.9614], ["O", 0.9828, 0.3326, 0.7374], ["Ga", 0.4986, 0.831, 0.9432], ["O", 0.3074, 0.3168, 0.6975], ["Ga", 0.8077, 0.1812, 0.7239], ["O", 0.9914, 0.0188, 0.6479], ["Zr", 0.8666, 0.8388, 0.8814], ["O", 0.5099, 0.402, 0.8062], ["O", 0.1856, 0.4928, 0.6983], ["Zr", 0.1587, 0.1612, 0.6737], ["Zr", 0.818, 0.9817, 0.6736], ["O", 0.005, 0.8459, 0.9166], ["O", 0.0183, 0.0283, 0.9615], ["O", 0.7025, 0.0482, 0.6953], ["Zr", 0.9936, 0.1631, 0.9363], ["O", 0.9661, 0.6067, 0.7071], ["O", 0.6801, 0.3288, 0.9612], ["Zr", 0.3383, 0.992, 0.6761], ["O", 0.8585, 0.4764, 0.9082], ["O", 0.1613, 0.9928, 0.6973], ["Ga", 0.4726, 0.3467, 0.6768], ["O", 0.686, 0.8178, 0.6481], ["O", 0.3267, 0.0254, 0.9121], ["Ga", 0.6658, 0.6545, 0.9459], ["O", 0.9243, 0.5205, 0.7725], ["O", 0.1525, 0.3214, 0.6468], ["O", 0.2771, 0.3171, 0.8506], ["O", 0.8231, 0.6552, 0.9603], ["O", 0.1279, 0.7757, 0.8275], ["O", 0.3467, 0.49, 0.9131], ["Ga", 0.4648, 0.3772, 0.858], ["O", 0.8027, 0.6582, 0.8087], ["O", 0.0126, 0.1607, 0.7008], ["O", 0.9936, 0.4879, 0.6483]]}, "structure_after_r2scan": {"lattice_angstrom": [[9.567, 5.524, 0.0], [-9.567, 5.524, 0.0], [0.0, 0.0, 46.119]], "sites_fractional": [["Ga", 0.999, 0.5002, 0.6074], ["Ga", 0.1703, 0.8357, 0.6096], ["Ga", 0.9989, 0.9995, 0.6078], ["Ga", 0.167, 0.3311, 0.6066], ["Ga", 0.3342, 0.6678, 0.6107], ["Ga", 0.337, 0.1677, 0.6088], ["Ga", 0.4997, 0.4985, 0.6092], ["Ga", 0.6683, 0.8311, 0.6083], ["Ga", 0.5031, 0.0043, 0.6091], ["Ga", 0.6688, 0.3325, 0.6069], ["Ga", 0.8332, 0.6664, 0.6094], ["Ga", 0.8343, 0.1649, 0.6068], ["N", 0.1678, 0.668, 0.595], ["N", 0.3367, 0.0025, 0.5945], ["N", 0.1688, 0.1647, 0.5944], ["N", 0.3347, 0.5011, 0.5948], ["N", 0.501, 0.8345, 0.5963], ["N", 0.5013, 0.3332, 0.5946], ["N", 0.6664, 0.6644, 0.5945], ["N", 0.8331, 0.9975, 0.5935], ["N", 0.6682, 0.1662, 0.5934], ["N", 0.8343, 0.5015, 0.594], ["N", 0.0009, 0.833, 0.5955], ["N", 0.0003, 0.3333, 0.5939], ["Ga", 0.1674, 0.6673, 0.5527], ["Ga", 0.3339, 0.0005, 0.5525], ["Ga", 0.1672, 0.1662, 0.5521], ["Ga", 0.3341, 0.501, 0.5525], ["Ga", 0.4998, 0.8334, 0.5531], ["Ga", 0.4999, 0.3334, 0.5523], ["Ga", 0.6667, 0.6661, 0.5524], ["Ga", 0.8331, 0.9994, 0.5518], ["Ga", 0.6664, 0.1662, 0.5518], ["Ga", 0.8337, 0.5007, 0.552], ["Ga", 0.0002, 0.8329, 0.5528], ["Ga", 0.9999, 0.3335, 0.5518], ["N", 0.0, 0.5, 0.5382], ["N", 0.1667, 0.8333, 0.5382], ["N", 0.0, 0.0, 0.5382], ["N", 0.1667, 0.3333, 0.5382], ["N", 0.3333, 0.6667, 0.5382], ["N", 0.3333, 0.1667, 0.5382], ["N", 0.5, 0.5, 0.5382], ["N", 0.6667, 0.8333, 0.5382], ["N", 0.5, 0.0, 0.5382], ["N", 0.6667, 0.3333, 0.5382], ["N", 0.8333, 0.6667, 0.5382], ["N", 0.8333, 0.1667, 0.5382], ["Ga", 0.0, 0.5, 0.4957], ["Ga", 0.1667, 0.8333, 0.4957], ["Ga", 0.0, 0.0, 0.4957], ["Ga", 0.1667, 0.3333, 0.4957], ["Ga", 0.3333, 0.6667, 0.4957], ["Ga", 0.3333, 0.1667, 0.4957], ["Ga", 0.5, 0.5, 0.4957], ["Ga", 0.6667, 0.8333, 0.4957], ["Ga", 0.5, 0.0, 0.4957], ["Ga", 0.6667, 0.3333, 0.4957], ["Ga", 0.8333, 0.6667, 0.4957], ["Ga", 0.8333, 0.1667, 0.4957], ["N", 0.1667, 0.6667, 0.4819], ["N", 0.3333, 1.0, 0.4819], ["N", 0.1667, 0.1667, 0.4819], ["N", 0.3333, 0.5, 0.4819], ["N", 0.5, 0.8333, 0.4819], ["N", 0.5, 0.3333, 0.4819], ["N", 0.6667, 0.6667, 0.4819], ["N", 0.8333, 1.0, 0.4819], ["N", 0.6667, 0.1667, 0.4819], ["N", 0.8333, 0.5, 0.4819], ["N", 0.0, 0.8333, 0.4819], ["N", 1.0, 0.3333, 0.4819], ["Ga", 0.1667, 0.6667, 0.4394], ["Ga", 0.3333, 1.0, 0.4394], ["Ga", 0.1667, 0.1667, 0.4394], ["Ga", 0.3333, 0.5, 0.4394], ["Ga", 0.5, 0.8333, 0.4394], ["Ga", 0.5, 0.3333, 0.4394], ["Ga", 0.6667, 0.6667, 0.4394], ["Ga", 0.8333, 1.0, 0.4394], ["Ga", 0.6667, 0.1667, 0.4394], ["Ga", 0.8333, 0.5, 0.4394], ["Ga", 0.0, 0.8333, 0.4394], ["Ga", 1.0, 0.3333, 0.4394], ["N", 0.0, 0.5, 0.4256], ["N", 0.1667, 0.8333, 0.4256], ["N", 0.0, 0.0, 0.4256], ["N", 0.1667, 0.3333, 0.4256], ["N", 0.3333, 0.6667, 0.4256], ["N", 0.3333, 0.1667, 0.4256], ["N", 0.5, 0.5, 0.4256], ["N", 0.6667, 0.8333, 0.4256], ["N", 0.5, 0.0, 0.4256], ["N", 0.6667, 0.3333, 0.4256], ["N", 0.8333, 0.6667, 0.4256], ["N", 0.8333, 0.1667, 0.4256], ["Ga", 0.0, 0.5, 0.3831], ["Ga", 0.1667, 0.8333, 0.3831], ["Ga", 0.0, 0.0, 0.3831], ["Ga", 0.1667, 0.3333, 0.3831], ["Ga", 0.3333, 0.6667, 0.3831], ["Ga", 0.3333, 0.1667, 0.3831], ["Ga", 0.5, 0.5, 0.3831], ["Ga", 0.6667, 0.8333, 0.3831], ["Ga", 0.5, 0.0, 0.3831], ["Ga", 0.6667, 0.3333, 0.3831], ["Ga", 0.8333, 0.6667, 0.3831], ["Ga", 0.8333, 0.1667, 0.3831], ["N", 0.1667, 0.6667, 0.3692], ["N", 0.3333, 1.0, 0.3692], ["N", 0.1667, 0.1667, 0.3692], ["N", 0.3333, 0.5, 0.3692], ["N", 0.5, 0.8333, 0.3692], ["N", 0.5, 0.3333, 0.3692], ["N", 0.6667, 0.6667, 0.3692], ["N", 0.8333, 1.0, 0.3692], ["N", 0.6667, 0.1667, 0.3692], ["N", 0.8333, 0.5, 0.3692], ["N", 0.0, 0.8333, 0.3692], ["N", 1.0, 0.3333, 0.3692], ["H", 0.3333, 1.0, 0.3471], ["H", 0.1667, 0.1667, 0.3471], ["H", 0.3333, 0.5, 0.3471], ["H", 0.5, 0.8333, 0.3471], ["H", 0.6667, 0.6667, 0.3471], ["H", 0.6667, 0.1667, 0.3471], ["H", 0.8333, 0.5, 0.3471], ["H", 0.0, 0.8333, 0.3471], ["H", 1.0, 0.3333, 0.3471], ["Ga", 0.9991, 0.5008, 0.0], ["Ga", 0.1659, 0.8322, 0.0004], ["Ga", 0.0001, 0.0017, 0.0013], ["Ga", 0.1644, 0.3336, 0.0005], ["Ga", 0.3337, 0.6682, 0.0016], ["Ga", 0.3348, 0.1735, 0.9991], ["Ga", 0.4977, 0.496, 0.999], ["Ga", 0.6632, 0.8312, 0.0007], ["Ga", 0.5008, 0.9996, 0.9984], ["Ga", 0.6666, 0.3334, 0.0002], ["Ga", 0.8331, 0.6651, 0.0008], ["Ga", 0.8299, 0.1669, 0.0003], ["N", 0.1662, 0.667, 0.0143], ["N", 0.3333, 0.0031, 0.0123], ["N", 0.1671, 0.1691, 0.0144], ["N", 0.3335, 0.4993, 0.0135], ["N", 0.4994, 0.8335, 0.0147], ["N", 0.5006, 0.3341, 0.0139], ["N", 0.6646, 0.6638, 0.0135], ["N", 0.8308, 0.9993, 0.0134], ["N", 0.6648, 0.1657, 0.014], ["N", 0.8337, 0.5003, 0.0143], ["N", 0.9987, 0.8337, 0.014], ["N", 0.9978, 0.3335, 0.014], ["Ga", 0.1663, 0.6666, 0.0565], ["Ga", 0.334, 0.0009, 0.0554], ["Ga", 0.1673, 0.1674, 0.0564], ["Ga", 0.3337, 0.4998, 0.0561], ["Ga", 0.5001, 0.834, 0.0565], ["Ga", 0.5001, 0.3334, 0.0561], ["Ga", 0.6661, 0.6659, 0.0561], ["Ga", 0.8329, 0.0001, 0.0562], ["Ga", 0.6662, 0.1662, 0.0561], ["Ga", 0.8335, 0.4999, 0.0564], ["Ga", 0.9998, 0.8332, 0.0564], ["Ga", 0.9997, 0.3335, 0.0563], ["N", 0.0, 0.5, 0.0702], ["N", 0.1667, 0.8333, 0.0702], ["N", 0.0, 0.0, 0.0702], ["N", 0.1667, 0.3333, 0.0702], ["N", 0.3333, 0.6667, 0.0702], ["N", 0.3333, 0.1667, 0.0702], ["N", 0.5, 0.5, 0.0702], ["N", 0.6667, 0.8333, 0.0702], ["N", 0.5, 0.0, 0.0702], ["N", 0.6667, 0.3333, 0.0702], ["N", 0.8333, 0.6667, 0.0702], ["N", 0.8333, 0.1667, 0.0702], ["Ga", 0.0, 0.5, 0.1126], ["Ga", 0.1667, 0.8333, 0.1126], ["Ga", 0.0, 0.0, 0.1126], ["Ga", 0.1667, 0.3333, 0.1126], ["Ga", 0.3333, 0.6667, 0.1126], ["Ga", 0.3333, 0.1667, 0.1126], ["Ga", 0.5, 0.5, 0.1126], ["Ga", 0.6667, 0.8333, 0.1126], ["Ga", 0.5, 0.0, 0.1126], ["Ga", 0.6667, 0.3333, 0.1126], ["Ga", 0.8333, 0.6667, 0.1126], ["Ga", 0.8333, 0.1667, 0.1126], ["N", 0.1667, 0.6667, 0.1265], ["N", 0.3333, 1.0, 0.1265], ["N", 0.1667, 0.1667, 0.1265], ["N", 0.3333, 0.5, 0.1265], ["N", 0.5, 0.8333, 0.1265], ["N", 0.5, 0.3333, 0.1265], ["N", 0.6667, 0.6667, 0.1265], ["N", 0.8333, 1.0, 0.1265], ["N", 0.6667, 0.1667, 0.1265], ["N", 0.8333, 0.5, 0.1265], ["N", 0.0, 0.8333, 0.1265], ["N", 1.0, 0.3333, 0.1265], ["Ga", 0.1667, 0.6667, 0.1689], ["Ga", 0.3333, 1.0, 0.1689], ["Ga", 0.1667, 0.1667, 0.1689], ["Ga", 0.3333, 0.5, 0.1689], ["Ga", 0.5, 0.8333, 0.1689], ["Ga", 0.5, 0.3333, 0.1689], ["Ga", 0.6667, 0.6667, 0.1689], ["Ga", 0.8333, 1.0, 0.1689], ["Ga", 0.6667, 0.1667, 0.1689], ["Ga", 0.8333, 0.5, 0.1689], ["Ga", 0.0, 0.8333, 0.1689], ["Ga", 1.0, 0.3333, 0.1689], ["N", 0.0, 0.5, 0.1828], ["N", 0.1667, 0.8333, 0.1828], ["N", 0.0, 0.0, 0.1828], ["N", 0.1667, 0.3333, 0.1828], ["N", 0.3333, 0.6667, 0.1828], ["N", 0.3333, 0.1667, 0.1828], ["N", 0.5, 0.5, 0.1828], ["N", 0.6667, 0.8333, 0.1828], ["N", 0.5, 0.0, 0.1828], ["N", 0.6667, 0.3333, 0.1828], ["N", 0.8333, 0.6667, 0.1828], ["N", 0.8333, 0.1667, 0.1828], ["Ga", 0.0, 0.5, 0.2253], ["Ga", 0.1667, 0.8333, 0.2253], ["Ga", 0.0, 0.0, 0.2253], ["Ga", 0.1667, 0.3333, 0.2253], ["Ga", 0.3333, 0.6667, 0.2253], ["Ga", 0.3333, 0.1667, 0.2253], ["Ga", 0.5, 0.5, 0.2253], ["Ga", 0.6667, 0.8333, 0.2253], ["Ga", 0.5, 0.0, 0.2253], ["Ga", 0.6667, 0.3333, 0.2253], ["Ga", 0.8333, 0.6667, 0.2253], ["Ga", 0.8333, 0.1667, 0.2253], ["N", 0.1667, 0.6667, 0.2391], ["N", 0.3333, 1.0, 0.2391], ["N", 0.1667, 0.1667, 0.2391], ["N", 0.3333, 0.5, 0.2391], ["N", 0.5, 0.8333, 0.2391], ["N", 0.5, 0.3333, 0.2391], ["N", 0.6667, 0.6667, 0.2391], ["N", 0.8333, 1.0, 0.2391], ["N", 0.6667, 0.1667, 0.2391], ["N", 0.8333, 0.5, 0.2391], ["N", 0.0, 0.8333, 0.2391], ["N", 1.0, 0.3333, 0.2391], ["H", 0.3333, 1.0, 0.2613], ["H", 0.1667, 0.1667, 0.2613], ["H", 0.3333, 0.5, 0.2613], ["H", 0.5, 0.8333, 0.2613], ["H", 0.6667, 0.6667, 0.2613], ["H", 0.6667, 0.1667, 0.2613], ["H", 0.8333, 0.5, 0.2613], ["H", 0.0, 0.8333, 0.2613], ["H", 1.0, 0.3333, 0.2613], ["O", 0.6771, 0.1915, 0.7501], ["Zr", 0.9921, 0.8107, 0.7108], ["O", 0.5316, 0.0688, 0.8025], ["O", 0.4979, 0.5621, 0.8568], ["O", 0.2508, 0.0841, 0.8099], ["O", 0.3582, 0.8622, 0.701], ["O", 0.1991, 0.6324, 0.744], ["O", 0.6871, 0.3269, 0.6465], ["O", 0.6549, 0.8771, 0.7966], ["O", 0.4926, 0.205, 0.6978], ["O", 0.4109, 0.5589, 0.7981], ["O", 0.4684, 0.318, 0.8981], ["O", 0.7814, 0.312, 0.6974], ["Ga", 0.3751, 0.3432, 0.9299], ["O", 0.0056, 0.3417, 0.9132], ["Zr", 0.9834, 0.6615, 0.9314], ["O", 0.4171, 0.7248, 0.8353], ["O", 0.511, 0.0378, 0.6492], ["Ga", 0.2916, 0.5804, 0.7697], ["O", 0.6503, 0.6641, 0.7694], ["O", 0.1541, 0.3445, 0.9601], ["Zr", 0.7865, 0.3016, 0.9329], ["O", 0.7377, 0.8161, 0.8508], ["O", 0.6397, 0.7995, 0.9606], ["Zr", 0.8263, 0.4901, 0.6735], ["Zr", 0.1938, 0.5188, 0.9349], ["Ga", 0.6423, 0.8195, 0.7552], ["O", 0.2857, 0.4211, 0.7506], ["O", 0.8227, 0.6459, 0.6493], ["O", 0.6815, 0.6919, 0.907], ["O", 0.6638, 0.4604, 0.7493], ["Ga", 0.5038, 0.6492, 0.8923], ["Ga", 0.0131, 0.5192, 0.7372], ["O", 0.9425, 0.7763, 0.7505], ["Ga", 0.1506, 0.3375, 0.7207], ["O", 0.9191, 0.0529, 0.8985], ["O", 0.9154, 0.6985, 0.8699], ["Zr", 0.7001, 0.0824, 0.7853], ["O", 0.1535, 0.4952, 0.801], ["Ga", 0.1547, 0.4833, 0.6595], ["O", 0.0558, 0.3363, 0.8563], ["Zr", 0.4479, 0.1889, 0.8026], ["O", 0.762, 0.007, 0.7487], ["Ga", 0.5879, 0.2777, 0.7329], ["O", 0.4531, 0.7331, 0.7492], ["O", 0.0622, 0.9986, 0.8586], ["Zr", 0.481, 0.1338, 0.8854], ["Ga", 0.1846, 0.9594, 0.8384], ["O", 0.3222, 0.1929, 0.959], ["Zr", 0.3664, 0.6913, 0.7072], ["O", 0.6617, 0.1773, 0.9023], ["Zr", 0.0961, 0.1889, 0.8721], ["O", 0.843, 0.1779, 0.9595], ["O", 0.9206, 0.4833, 0.8367], ["Zr", 0.4792, 0.4475, 0.767], ["O", 0.1816, 0.1994, 0.9132], ["O", 0.3121, 0.6469, 0.6502], ["O", 0.8609, 0.2365, 0.8029], ["O", 0.1439, 0.828, 0.9604], ["Ga", 0.8107, 0.6157, 0.769], ["O", 0.0065, 0.5137, 0.9598], ["O", 0.1275, 0.6277, 0.9106], ["O", 0.3392, 0.182, 0.6501], ["Zr", 0.2764, 0.5049, 0.8352], ["Ga", 0.6825, 0.1709, 0.6669], ["O", 0.438, 0.243, 0.7601], ["Ga", 0.9343, 0.658, 0.8326], ["O", 0.194, 0.602, 0.8609], ["O", 0.5146, 0.9848, 0.9597], ["O", 0.5077, 0.4951, 0.649], ["O", 0.4751, 0.7871, 0.9052], ["O", 0.6534, 0.496, 0.691], ["Ga", 0.2972, 0.7849, 0.8458], ["O", 0.8338, 0.8247, 0.6957], ["O", 0.5071, 0.4898, 0.9579], ["Zr", 0.6222, 0.7068, 0.8169], ["O", 0.5104, 0.2454, 0.8479], ["Ga", 0.9597, 0.4234, 0.801], ["O", 0.2015, 0.869, 0.6482], ["O", 0.8108, 0.136, 0.646], ["O", 0.5381, 0.6899, 0.6974], ["O", 0.3438, 0.9623, 0.8573], ["Zr", 0.003, 0.4706, 0.8764], ["Ga", 0.6472, 0.6523, 0.672], ["Zr", 0.18, 0.0021, 0.9374], ["O", 0.3339, 0.6724, 0.9612], ["O", 0.9832, 0.3336, 0.7371], ["Ga", 0.4976, 0.8309, 0.9432], ["O", 0.3084, 0.3195, 0.6976], ["Ga", 0.8072, 0.184, 0.7241], ["O", 0.9938, 0.0223, 0.6477], ["Zr", 0.8676, 0.8408, 0.8817], ["O", 0.5101, 0.4025, 0.8073], ["O", 0.1869, 0.4942, 0.6983], ["Zr", 0.1618, 0.1633, 0.6733], ["Zr", 0.8212, 0.9842, 0.6738], ["O", 0.0071, 0.8476, 0.9167], ["O", 0.0167, 0.0282, 0.9614], ["O", 0.7057, 0.0511, 0.6953], ["Zr", 0.9926, 0.163, 0.9361], ["O", 0.9677, 0.6094, 0.7072], ["O", 0.678, 0.33, 0.9611], ["Zr", 0.3405, 0.9941, 0.6762], ["O", 0.8589, 0.4787, 0.9079], ["O", 0.1626, 0.9939, 0.6969], ["Ga", 0.4744, 0.3511, 0.6773], ["O", 0.6895, 0.8205, 0.6482], ["O", 0.3262, 0.0267, 0.912], ["Ga", 0.6652, 0.6548, 0.9458], ["O", 0.9231, 0.5202, 0.7722], ["O", 0.1546, 0.3238, 0.6467], ["O", 0.2774, 0.3184, 0.851], ["O", 0.823, 0.6564, 0.96], ["O", 0.1296, 0.7779, 0.8278], ["O", 0.3464, 0.4931, 0.9128], ["Ga", 0.4653, 0.3781, 0.8581], ["O", 0.8028, 0.6588, 0.809], ["O", 0.0166, 0.1627, 0.7006], ["O", 0.9951, 0.4902, 0.6482]]}, "definitions": "The barrier for holes is the channel's valence edge less the insulator's, and that for electrons is the insulator's conduction edge less the channel's. By our own rule, the glass's valence edge passes over one filled level for every 20 anions, which in oxides usually puts it 0.2 to 0.7 eV under the highest, and with nitrogen can put it further. Its conduction edge passes over up to as many empty levels that are spread over fewer than ten atoms.", "run_times": ["r²SCAN and HSE06 on the channel's crystal (4 atoms): 11 s on 16 vCPUs (Intel Xeon).", "melt, quench and vibrations of the glass with PET-MAD, 6 runs (110 atoms): 1,661 to 1,994 s each on 4 vCPUs (AMD EPYC).", "r²SCAN relaxation of the glass in the DFT code, 6 runs (110 atoms): 145 to 671 s each on 16 vCPUs (AMD EPYC, Intel Xeon).", "levels of the glass in the DFT code, once with HSE06 and twice with dielectric-dependent PBE0, 6 runs (110 atoms): 253 to 833 s each on 16 vCPUs (AMD EPYC, Intel Xeon).", "melt and quench of the insulator on the channel with PET-MAD, 10 runs (287 atoms): 957 to 2,162 s each on 16 vCPUs (AMD EPYC).", "r²SCAN relaxation of the stack in the DFT code, 10 runs (377 atoms): 324 to 609 s each on 16 vCPUs (AMD EPYC, Intel Xeon)."]}